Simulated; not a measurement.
{"formula": "CoNi3Al4", "space_group": "P4/mmm", "property": "magnetic ground state among collinear orders", "method": {"name": "r²SCAN", "program": "dft", "known_error": "On metals of V to Ni other than oxides and halides in our tests, it told rightly whether a magnet has a net moment or is an antiferromagnet in 82 of 96, made strong magnets' net moments 14% too large on average, and gave moments to 13 of 22 that have no magnetic order. Its competing phases and elements may have used any of our builds. Put on one zero, their energies agreed within 0.13 meV per atom in nine of ten, but about one magnetic run in fifty ended in another state."}, "notes": ["The moments are spins alone, and a site's is that within a sphere whose radius is about 0.4 of its atom's shortest bond.", "A label such as Ni2 counts that element's sites, in the structure's order.", "r²SCAN puts the magnetic metals Cr, Fe and Co too low in energy beside many of their compounds, so one that has been made can seem unstable, most of all where that element is among its competing phases.", "Plain r²SCAN's moments in the antiferromagnetic metals that we tested were about right where the measured ones are large, but 1 to 2 μB too high where those are about 2 μB or less. Plain r²SCAN also gives moments, small or large, to many metals that have no magnetic order."], "caution": "Some of these results are doubtful; see the notes after them.", "values": {"magnetic_order": "antiferromagnetic", "kind_of_order_is_decided_in_this_method": true, "net_moment_μB_per_formula_unit": 0.0, "site_moments_μB": {"Co": [0.71, -0.71], "Ni2": [0.08, -0.08]}, "list_of_orders": [{"order": "the ground state's order (spins opposed in none of the Co–Co pairs at 2.85 Å, none at 4.03 Å and all at 11.48 Å)", "energy_meV_per_magnetic_atom": -9.8}, {"order": "parallel spins", "energy_meV_per_magnetic_atom": 0}, {"order": "spins opposed in half of the Co–Co pairs at 2.85 Å, all at 4.03 Å and all at 11.48 Å", "energy_meV_per_magnetic_atom": 5.4}, {"order": "spins opposed in half of the Co–Co pairs at 2.85 Å, all at 4.03 Å and none at 11.48 Å", "energy_meV_per_magnetic_atom": 10.6}, {"order": "spins opposed in all of the Co–Co pairs at 2.85 Å, none at 4.03 Å and all at 11.48 Å (0.5 μB on Co)", "energy_meV_per_magnetic_atom": 41}]}, "structure": {"cell": {"a": 2.86, "c": 11.409}, "sites": [["Co", "1a", 0, 0, 0], ["Ni", "1b", 0, 0, 0.5], ["Ni", "2g", 0, 0, 0.2482], ["Al", "2h", 0.5, 0.5, 0.1216], ["Al", "2h", 0.5, 0.5, 0.3744]], "relaxed_in": "r²SCAN", "starting_structure": "a calculated one from the Alexandria database"}, "ground_state": {"method": "r²SCAN", "program": "dft", "energy_above_hull_meV_per_atom": 6}, "notes_on_the_results": {"notes": ["By their coarse meshes of k-points, the list's energies can be several meV off.", "Spins are parallel out to 10.31 Å, and opposed in all of the Co–Co pairs at 11.41 Å and in none at 11.44 Å. The spins form alternating (001) layers, 11.4 Å apart.", "This is the lowest state found from nine collinear starts. The list's distances and energies, per Co, are from rougher runs with fewer k-points, on the structure relaxed from parallel spins. With the two compared states relaxed and with the full k-points, this state lies 10.1 meV per Co below parallel spins. The list leaves out further states, from +11.1 up."]}}